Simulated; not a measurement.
{"formula": "C10H19NO6", "space_group": "P1", "property": "Bader charges", "method": {"name": "r²SCAN+rVV10, with Bader's analysis of the density", "program": "our DFT code", "known_error": "In our tests on over 100 crystals, our DFT code's and VASP's mean charges of an element differed by 0.01 e in the median, and by about 0.3 e at most, in perchlorates, where our DFT code's match a calculation with all the electrons."}, "notes": ["Sites are numbered by element in the order of the structure's list, and are given only where an element's atoms differ by 0.05 e or more.", "A Bader charge is not an oxidation state: in a salt it's usually smaller, and in an alloy it also counts how the atoms share the space.", "Our own script averages the atoms' charges, and gives any maximum of the density on a bond between two like atoms of a non-metal or metalloid to those atoms.", "The remaining notes are on the crystal's structure and ground state.", "In a crystal of molecules, the gap in r²SCAN+rVV10 was typically 35 to 45% narrower than by G₀W₀ in our tests."], "values": {"mean_charges_e": {"C": 0.51, "H": 0.16, "O": -1.16, "N": -1.11}, "charges_of_unlike_sites_e": {"C1": 1.02, "C2": 0.5, "C3": 0.54, "C4": 0.34, "C5": 0.55, "C6": 0.49, "C7": 0.5, "C8": 0.32, "C9": 0.48, "C10": 0.35, "H1": 0.02, "H2": 0.01, "H3": 0.61, "H4": 0.04, "H5": 0.03, "H6": 0.63, "H7": 0.62, "H8": 0.06, "H9": 0.01, "H10": 0.03, "H11": 0.02, "H12": 0.07, "H13": 0.58, "H14": 0.1, "H15": 0.04, "H16": 0.05, "H17": 0.05, "H18": 0.01, "H19": 0.0, "O1": -1.18, "O2": -1.17, "O3": -1.2, "O4": -1.12, "O5": -1.17, "O6": -1.12}, "mean_basin_volumes_Å3": {"C": 6.6, "H": 5.4, "O": 14.8, "N": 10.8}}, "structure": {"cell": {"a": 5.168, "b": 5.448, "c": 10.159, "alpha": 103.12, "beta": 91, "gamma": 104.83}, "sites": [["C", "1a", 0, 0, 0], ["C", "1a", 0.0028, 0.074, 0.2921], ["C", "1a", 0.0894, 0.3086, 0.2299], ["C", "1a", 0.1123, 0.8995, 0.8662], ["C", "1a", 0.2033, 0.2353, 0.0929], ["C", "1a", 0.5637, 0.3379, 0.6639], ["C", "1a", 0.7361, 0.6184, 0.5234], ["C", "1a", 0.7932, 0.4794, 0.7705], ["C", "1a", 0.8157, 0.851, 0.1902], ["C", "1a", 0.9713, 0.7614, 0.626], ["H", "1a", 0.0347, 0.9651, 0.6188], ["H", "1a", 0.1399, 0.6736, 0.6009], ["H", "1a", 0.1354, 0.54, 0.0414], ["H", "1a", 0.2243, 0.0722, 0.8343], ["H", "1a", 0.2508, 0.7842, 0.8826], ["H", "1a", 0.2654, 0.6784, 0.3158], ["H", "1a", 0.3569, 0.1457, 0.392], ["H", "1a", 0.3865, 0.176, 0.1079], ["H", "1a", 0.3915, 0.4205, 0.6862], ["H", "1a", 0.5027, 0.1303, 0.663], ["H", "1a", 0.5735, 0.7152, 0.5395], ["H", "1a", 0.6298, 0.9019, 0.1706], ["H", "1a", 0.7024, 0.9679, 0.8814], ["H", "1a", 0.7237, 0.4723, 0.8707], ["H", "1a", 0.7593, 0.6724, 0.2261], ["H", "1a", 0.7961, 0.6141, 0.4211], ["H", "1a", 0.8954, 0.1285, 0.3819], ["H", "1a", 0.9083, 0.3711, 0.2123], ["H", "1a", 0.9555, 0.3799, 0.7559], ["O", "1a", 0.2318, -0.0036, 0.3306], ["O", "1a", 0.2758, 0.4484, 0.0315], ["O", "1a", 0.2789, 0.5066, 0.324], ["O", "1a", 0.6363, 0.3521, 0.5305], ["O", "1a", 0.7696, 0.0751, 0.9728], ["O", "1a", 0.9381, 0.7885, 0.0665], ["N", "1a", 0.8941, 0.7524, 0.7628]], "relaxed_in": "r²SCAN+rVV10", "starting_structure": "a measured one from the Crystallography Open Database"}, "ground_state": {"method": "r²SCAN+rVV10", "program": "our DFT code", "energy_above_hull_meV_per_atom": 200, "magnetic_order": "none"}, "run_times": {"this_property": ["Our DFT code, r²SCAN+rVV10 single point with Bader charges (36 atoms, 144 k-points): 20 s on 16 vCPUs (AMD EPYC)."]}}